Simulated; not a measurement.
{"formula": "Na3AgNp2Te6", "space_group": "C2/m", "property": "effective masses", "method": {"name": "r²SCAN+rVV10 without spin–orbit coupling or phonons, as the bare bands' conductivity masses, averaged over each edge's carriers at 300 K", "program": "The DFT code and BoltzTraP2 26.3.1"}, "notes": ["A carrier's mass is the harmonic mean over directions.", "The distance to the next band is the least at one k-point, among the states within 0.1 eV of the edge.", "The moments are held in their order, which a real crystal may have lost at 300 K. Another order, even of nearly the same energy, can halve or double a heavy mass.", "Values are capped at 50 mₑ. A heavier mass is only rough, and the interpolation's noise can make it far too light.", "In reality an actinide's 5f bands are much changed by spin–orbit coupling and by correlation, which are left out, so the figures for any edge that is made of them are only a rough guide.", "The remaining notes are on the crystal's structure and ground state.", "A partly filled 5f shell has several states in r²SCAN, and a calculation can end in one that is up to 0.1 eV per atom above the lowest, with another gap and another ranking of the magnetic orders.", "The ground state's moments on neptunium are the spins alone, without the orbital moments that spin–orbit coupling brings. The real moments on neptunium, and their order, may be quite different, or they may vanish.", "With moments on an open 5f shell, the gap in r²SCAN+rVV10 was typically one to two thirds of HSE06's in our tests, both without spin–orbit coupling, which may narrow them.", "r²SCAN+rVV10 can choose the wrong magnetic order, or give one to a crystal that really has none."], "caution": "Some of these results are doubtful; see the notes after them.", "values": {"electron_mass_mₑ": 21, "electron_masses_by_direction_mₑ": {"along a": 12, "along b": 21, "normal to the ab plane": "over 50"}, "electron_density_of_states_mass_mₑ": 12, "effective_density_of_conduction_states_at_300_K_per_cm3": 1.1e+21, "distance_to_the_next_conduction_band_of_its_spin_eV": 0.01, "hole_mass_mₑ": 3.8, "hole_masses_by_direction_mₑ": {"at 2° from [101]": 2.3, "at 3° from [10−1]": 5.5, "along b": 5.8}, "hole_density_of_states_mass_mₑ": 8.3, "effective_density_of_valence_states_at_300_K_per_cm3": 6e+20, "distance_to_the_next_valence_band_of_its_spin_eV": 0.0}, "structure": {"cell": {"a": 7.594, "b": 13.165, "c": 7.82, "beta": 108.91}, "sites": [["Na", "2a", 0, 0, 0], ["Na", "4g", 0, 0.3356, 0], ["Ag", "2d", 0, 0.5, 0.5], ["Np", "4h", 0, 0.1667, 0.5], ["Te", "4i", 0.2402, 0, 0.7348], ["Te", "8j", 0.247, 0.331, 0.7341]], "relaxed_in": "r²SCAN+rVV10", "starting_structure": "a calculated one from the Alexandria database"}, "ground_state": {"method": "r²SCAN+rVV10", "program": "dft", "energy_above_hull_meV_per_atom": 69, "magnetic_order": "antiferromagnetic"}, "notes_on_the_results": {"notes": ["Electrons: 11.9 mₑ along a, 20.7 along b and 110 normal to the ab plane, with a harmonic mean of 21.2. Their density-of-states mass, with all bands and valleys, is 12.2 mₑ. At the edge's own wavevector, the next band of its spin lies 0.11 eV higher. Among the states within 0.1 eV of the edge, that vertical distance falls to about 0.01 eV.", "HSE06 leaves no gap, so the real crystal may be a semimetal without these band edges.", "The magnetic cell is twice as large as the crystal's primitive cell. That folds the bands, so the next band can be the same one, brought from another wavevector.", "A check of the slopes at some points suggests that the interpolation makes the holes about 8% too heavy.", "The remaining notes are on the crystal's structure and ground state.", "The ground state's band edges weren't searched for again with spin–orbit coupling, so its gap with that may be too wide."], "on_the_method": {"known_error": "We have no test on magnets or on bands as narrow as its electrons' and holes', whose masses depend strongly on the functional, and whose real carriers often hop as small polarons."}}, "run_times": {"this_property": ["r²SCAN+rVV10 single point with band energies, 6 runs (24 atoms, 147 k-points, spin-polarised): from 4.7 min (bands at 2 k-points) to 19 min (bands at 257 k-points) on 16 vCPUs (Intel Xeon), summing to 71 min.", "BoltzTraP2, band interpolation and Boltzmann transport (24 atoms, 20 bands, 429 irreducible k-points): 6 s on 4 vCPUs (AMD EPYC).", "Together these used 19 vCPU-hours."]}}